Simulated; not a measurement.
{"material": "Pt(111) on TiO₂(110) (rutile structure)", "family": "metal films on oxides and halides", "design": {"metal": "Pt(111)", "substrate": "TiO2(110)"}, "interface": "Pt(111) on TiO₂(110) (rutile structure)", "metal_structure": "fcc", "model": "A clean film on a clean face, at 0 K. It is strained to a common cell with at least six of its atoms to a layer, and never to a smaller one or a multiple of that, even where the two lattices match, so it usually meets the face at many different sites. The work of adhesion is the work to part them, or twice the metal's surface energy if that is less. The contact angle follows from it by the Young–Dupré equation.", "method": "r²SCAN+rVV10 with PAW, in the DFT code. The film was then moved to slabs of six and of seven layers, relaxed beforehand in the face's smallest cell. The work to part is the mean on those two, and the DFT structure and the distances are on seven layers. The ceramic's surface energy is the mean for slabs of six and of seven layers, which give 0.87 and 0.96 J/m², by r²SCAN+rVV10, with its own PAW datasets and a smooth cutoff centred on 540 eV. Those two had every atom free, 0.05 eV of smearing and a dipole correction. Each material's crystal, the ceramic's surface energy, the metal's and an insulator's band edges were calculated once beforehand, and aren't among this design's timed runs. The crystals and edges are from the DFT code, and a surface energy whose method isn't given above is from the DFT code.", "check_against_measurements": {"summary": "The work of adhesion was compared with published wetting, mostly read at second hand (Harding 1970, Ogino 1973, Li 1992, Gladkikh 2015, and others). Nearly all is of liquid drops, whose works were divided by 0.78, the median ratio of the liquids' measured tensions to the calculated surface energies. On 46 pairs, changes were 0.73 J/m² off, against 0.84 for predicting none, but changes of substrate alone were no better than predicting none, and Fe, Co and Ni on silica came out about 1 J/m² too low. So the least change is supported only for a change of metal. A single contact angle, fitted to all pairs, does better, at 0.60. Pairs that reacted in the laboratory were left out, though some are allowed here, such as Ti on MgO. The angle was not scored, and the height and the barrier are unchecked. Three pairs that were found later, on Y₂O₃ and BaTiO₃, were missed by 0.4 to 0.6 J/m², and leave those figures nearly as they are. Only 16 of the listed crystals were compared, so the rest are unchecked, as are films of Sb, Bi and compounds.", "properties": {"work of adhesion": {"bar": "missed, with an error in a change of 0.73 J/m² where at most 0.45 was allowed, and 73% of signs right where 80% were needed", "least_change_taken_as_resolved": "0.8 J/m²"}}, "failed": {"a work of adhesion's change between two substrates": "an error in a change of 0.68 J/m², against a bar of 0.45 and 0.60 for predicting no change"}}, "warnings": ["There is no Hubbard U, and no spin unless the metal is a magnet, so electrons that pass to the oxide's cations are poorly described."], "caution": "Some of these results are doubtful; see the notes after them.", "work_of_adhesion_J_per_m2": 0.69, "work_to_part_J_per_m2": 0.69, "work_to_part_before_sides_relax_J_per_m2": null, "work_to_part_by_PET_MAD_J_per_m2": null, "given_back_as_sides_relax_J_per_m2": null, "contact_angle_degrees": 132, "metal_surface_energy_J_per_m2": 2.1, "ceramic_surface_energy_mean_of_both_faces_J_per_m2": 0.91, "first_layer_above_highest_ceramic_atom_angstrom": 2.02, "first_layer_to_nearest_ceramic_atom": {"Pt–O": {"least_angstrom": 2.15, "mean_angstrom": 2.77, "film_atoms": 12, "film_atoms_near_the_least": 4, "near_means_within_angstrom": 0.35}, "Pt–Ti": {"least_angstrom": 3.22, "mean_angstrom": 3.48, "film_atoms": 12, "film_atoms_near_the_least": 8, "near_means_within_angstrom": 0.35}}, "in_the_top_angstrom_of_a_cell_of_the_bare_face": "1 O", "area_angstrom2": 76.5, "film_principal_strains": [-0.0104, -0.0342], "angle_as_laid_between_film_shortest_in_plane_bond_and_face_shortest_repeat_degrees": 23.7, "k_mesh": [4, 3, 1], "electron_barrier_with_HSE06_edges_eV": null, "ceramic_HSE06_gap_on_its_mesh_eV": 3.39, "barrier_range_over_the_middle_atoms_eV": null, "barrier_definition": "The bulk's HSE06 conduction edge, lined up on the electrostatic potential at the slab's middle atoms, less the slab's r²SCAN+rVV10 Fermi level. The range is the span of those atoms' line-ups. That span is between single sites of a thin, relaxed slab, and isn't the mean's error. In 173 test designs the innermost atoms alone moved the mean by at most about 0.25 eV.", "bulk_HSE06_and_r2SCAN_edges_seconds_on_16_CPUs": 7, "structure_relaxed_by_PET_MAD": {"cell_angstrom": [[-6.482, 2.952, 0.0], [-6.482, -8.855, 0.0], [0.0, 0.0, 29.022]], "elements": ["O", "O", "O", "O", "Ti", "Ti", "Ti", "Ti", "Ti", "Ti", "Ti", "Ti", "O", "O", "O", "O", "O", "O", "O", "O", "O", "O", "O", "O", "O", "O", "O", "O", "Ti", "Ti", "Ti", "Ti", "Ti", "Ti", "Ti", "Ti", "O", "O", "O", "O", "O", "O", "O", "O", "O", "O", "O", "O", "O", "O", "O", "O", "Ti", "Ti", "Ti", "Ti", "Ti", "Ti", "Ti", "Ti", "O", "O", "O", "O", "O", "O", "O", "O", "O", "O", "O", "O", "Pt", "Pt", "Pt", "Pt", "Pt", "Pt", "Pt", "Pt", "Pt", "Pt", "Pt", "Pt", "Pt", "Pt", "Pt", "Pt", "Pt", "Pt", "Pt", "Pt", "Pt", "Pt", "Pt", "Pt", "Pt", "Pt", "Pt", "Pt", "Pt", "Pt", "Pt", "Pt", "Pt", "Pt", "Pt", "Pt", "Pt", "Pt", "Pt", "Pt", "Pt", "Pt", "Pt", "Pt", "Pt", "Pt", "Pt", "Pt"], "positions_angstrom": [[-9.721, -5.894, 5.5], [-9.721, -2.942, 5.5], [-3.239, 0.01, 5.5], [-3.239, -2.942, 5.5], [-6.48, -5.902, 6.844], [-6.48, -2.95, 6.844], [-12.962, -5.902, 6.844], [-6.48, 0.002, 6.844], [-9.721, -4.412, 6.58], [-3.239, -4.412, 6.58], [-9.721, -7.364, 6.58], [-3.239, -1.46, 6.58], [-11.76, -4.42, 6.556], [-5.279, -4.42, 6.556], [-5.279, 1.484, 6.556], [-5.279, -1.468, 6.556], [-7.681, -4.42, 6.554], [-7.681, -1.468, 6.554], [-7.681, -7.371, 6.554], [-1.199, -1.468, 6.554], [-9.721, -5.902, 8.021], [-9.721, -2.95, 8.021], [-3.239, 0.001, 8.021], [-3.239, -2.95, 8.021], [-6.482, -5.902, 8.69], [-6.482, -2.95, 8.69], [-6.482, -8.854, 8.69], [-6.482, 0.002, 8.69], [-9.723, -5.904, 9.963], [-9.723, -2.952, 9.963], [-3.241, 0.0, 9.963], [-3.241, -2.952, 9.963], [-6.482, -4.428, 9.963], [-6.482, -1.476, 9.963], [-6.482, -7.38, 9.963], [-6.482, 1.476, 9.963], [-8.454, -4.428, 9.963], [-8.454, -1.476, 9.963], [-8.454, -7.38, 9.963], [-1.972, -1.476, 9.963], [-10.991, -4.428, 9.963], [-4.509, -4.428, 9.963], [-4.509, 1.476, 9.963], [-4.509, -1.476, 9.963], [-6.48, -5.904, 11.248], [-6.47, -2.95, 11.271], [-6.494, -8.86, 11.27], [-6.481, -0.001, 11.266], [-9.702, -5.906, 11.949], [-9.752, -2.947, 11.95], [-3.262, -0.021, 12.003], [-3.228, -2.928, 11.997], [-6.474, -5.901, 13.126], [-6.497, -2.954, 13.176], [-6.495, -8.848, 13.176], [-6.477, 0.004, 13.136], [-9.726, -4.417, 13.27], [-3.243, -4.41, 13.179], [-9.727, -7.365, 13.192], [-3.247, -1.453, 13.405], [-11.741, -4.422, 13.308], [-5.242, -4.445, 13.325], [-5.258, 1.479, 13.327], [-5.252, -1.464, 13.394], [-7.71, -4.437, 13.308], [-7.712, -1.478, 13.321], [-7.727, -7.361, 13.324], [-1.237, -1.485, 13.391], [-9.821, -5.862, 14.463], [-9.623, -2.988, 14.462], [-3.209, 0.087, 14.502], [-3.275, -3.03, 14.495], [-11.65, -3.035, 16.484], [-15.39, -0.265, 16.426], [-12.706, -0.572, 16.329], [-13.216, -5.261, 16.334], [-17.012, -2.59, 16.434], [-14.274, -2.786, 16.49], [-14.78, -7.462, 16.614], [-18.643, -4.772, 16.475], [-15.921, -5.097, 16.521], [-16.476, -9.571, 16.505], [-20.233, -6.96, 16.464], [-17.62, -7.22, 16.616], [-12.94, -2.717, 18.886], [-10.241, -2.973, 18.888], [-14.062, -0.268, 18.768], [-14.551, -4.918, 18.844], [-11.817, -5.174, 18.772], [-15.638, -2.472, 18.891], [-16.178, -7.156, 18.959], [-13.447, -7.374, 18.936], [-17.238, -4.686, 18.893], [-17.814, -9.38, 18.853], [-15.119, -9.618, 18.892], [-18.908, -6.915, 18.943], [-14.254, -2.318, 21.256], [-11.553, -2.564, 21.256], [-8.852, -2.81, 21.256], [-15.874, -4.532, 21.256], [-13.173, -4.778, 21.256], [-10.473, -5.024, 21.256], [-17.494, -6.746, 21.256], [-14.794, -6.992, 21.256], [-12.093, -7.238, 21.256], [-19.115, -8.96, 21.256], [-16.414, -9.206, 21.256], [-13.714, -9.451, 21.256], [-11.733, -4.122, 23.522], [-15.514, -1.416, 23.522], [-12.813, -1.662, 23.522], [-13.353, -6.336, 23.522], [-17.134, -3.63, 23.522], [-14.434, -3.876, 23.522], [-14.974, -8.55, 23.522], [-18.755, -5.844, 23.522], [-16.054, -6.09, 23.522], [-16.594, -10.763, 23.522], [-20.375, -8.057, 23.522], [-17.674, -8.304, 23.522]]}, "structure_relaxed_by_DFT": {"cell_angstrom": [[-6.482, 2.952, 0.0], [-6.482, -8.855, 0.0], [0.0, 0.0, 42.03]], "elements": ["O", "O", "O", "O", "Ti", "Ti", "Ti", "Ti", "Ti", "Ti", "Ti", "Ti", "O", "O", "O", "O", "O", "O", "O", "O", "O", "O", "O", "O", "O", "O", "O", "O", "Ti", "Ti", "Ti", "Ti", "Ti", "Ti", "Ti", "Ti", "O", "O", "O", "O", "O", "O", "O", "O", "O", "O", "O", "O", "O", "O", "O", "O", "Ti", "Ti", "Ti", "Ti", "Ti", "Ti", "Ti", "Ti", "O", "O", "O", "O", "O", "O", "O", "O", "O", "O", "O", "O", "O", "O", "O", "O", "Ti", "Ti", "Ti", "Ti", "Ti", "Ti", "Ti", "Ti", "O", "O", "O", "O", "O", "O", "O", "O", "O", "O", "O", "O", "O", "O", "O", "O", "Ti", "Ti", "Ti", "Ti", "Ti", "Ti", "Ti", "Ti", "O", "O", "O", "O", "O", "O", "O", "O", "O", "O", "O", "O", "O", "O", "O", "O", "Ti", "Ti", "Ti", "Ti", "Ti", "Ti", "Ti", "Ti", "O", "O", "O", "O", "O", "O", "O", "O", "O", "O", "O", "O", "O", "O", "O", "O", "Ti", "Ti", "Ti", "Ti", "Ti", "Ti", "Ti", "Ti", "O", "O", "O", "O", "O", "O", "O", "O", "O", "O", "O", "O", "Pt", "Pt", "Pt", "Pt", "Pt", "Pt", "Pt", "Pt", "Pt", "Pt", "Pt", "Pt", "Pt", "Pt", "Pt", "Pt", "Pt", "Pt", "Pt", "Pt", "Pt", "Pt", "Pt", "Pt", "Pt", "Pt", "Pt", "Pt", "Pt", "Pt", "Pt", "Pt", "Pt", "Pt", "Pt", "Pt", "Pt", "Pt", "Pt", "Pt", "Pt", "Pt", "Pt", "Pt", "Pt", "Pt", "Pt", "Pt"], "positions_angstrom": [[-9.719, -5.877, 5.479], [-9.719, -2.925, 5.478], [-3.238, 0.026, 5.48], [-9.719, 0.027, 5.48], [-6.478, -5.878, 6.968], [-6.478, -2.926, 6.969], [0.003, 0.026, 6.969], [-6.478, 0.026, 6.97], [-9.719, -4.401, 6.536], [-9.719, -1.449, 6.538], [-3.238, 1.502, 6.538], [-9.719, 1.503, 6.54], [-11.74, -4.401, 6.634], [-11.74, -1.449, 6.635], [-5.259, 1.503, 6.635], [-11.74, 1.503, 6.636], [-7.698, -4.401, 6.634], [-7.698, -1.449, 6.635], [-1.216, 1.503, 6.635], [-7.698, 1.503, 6.636], [-9.72, -5.877, 8.026], [-9.719, -2.926, 8.026], [-3.238, 0.027, 8.028], [-9.719, 0.026, 8.028], [-6.48, -5.877, 21.785], [-6.483, -2.921, 21.79], [0.004, 0.02, 21.787], [-6.481, 0.024, 21.795], [-9.72, -5.876, 23.019], [-9.728, -2.922, 23.016], [-3.244, 0.026, 23.113], [-9.714, 0.027, 23.112], [-6.483, -4.395, 22.99], [-6.476, -1.462, 22.996], [-0.003, 1.499, 22.976], [-6.482, 1.506, 22.982], [-8.436, -4.398, 23.032], [-8.437, -1.449, 23.046], [-1.956, 1.493, 23.034], [-8.438, 1.504, 23.044], [-11.007, -4.408, 23.031], [-11.005, -1.441, 23.036], [-4.525, 1.5, 23.045], [-11.005, 1.5, 23.046], [-6.482, -5.88, 24.326], [-6.467, -2.926, 24.36], [-0.014, 0.024, 24.355], [-6.481, 0.026, 24.356], [-9.702, -5.888, 24.967], [-9.743, -2.92, 24.965], [-3.256, 0.01, 25.01], [-9.702, 0.044, 25.007], [-6.48, -5.879, 26.152], [-6.469, -2.938, 26.224], [-0.013, 0.038, 26.201], [-6.48, 0.026, 26.173], [-9.723, -4.404, 26.262], [-9.711, -1.481, 26.32], [-3.253, 1.532, 26.33], [-9.719, 1.502, 26.418], [-11.73, -4.394, 26.358], [-11.71, -1.474, 26.381], [-5.256, 1.505, 26.402], [-11.718, 1.512, 26.443], [-7.714, -4.413, 26.36], [-7.707, -1.456, 26.402], [-1.25, 1.524, 26.387], [-7.725, 1.492, 26.444], [-9.825, -5.83, 27.491], [-9.623, -2.972, 27.488], [-3.21, 0.087, 27.512], [-9.753, -0.037, 27.505], [-3.239, -5.879, 18.52], [-3.24, -2.927, 18.521], [3.243, 0.025, 18.519], [-3.238, 0.027, 18.519], [-6.48, -5.88, 19.771], [-6.483, -2.927, 19.766], [0.005, 0.02, 19.757], [-6.48, 0.022, 19.775], [-3.242, -4.396, 19.774], [-3.239, -1.457, 19.833], [3.242, 1.497, 19.743], [-3.236, 1.486, 19.783], [-5.222, -4.401, 19.806], [-5.222, -1.451, 19.807], [1.261, 1.501, 19.804], [-5.221, 1.501, 19.805], [-7.739, -4.402, 19.804], [-7.739, -1.451, 19.804], [-1.256, 1.5, 19.806], [-7.738, 1.502, 19.807], [-3.242, -5.877, 21.062], [-3.236, -2.926, 21.064], [3.245, 0.023, 21.061], [-3.243, 0.025, 21.064], [0.003, -5.878, 15.287], [0.002, -2.926, 15.287], [6.484, 0.026, 15.286], [0.002, 0.026, 15.286], [-3.241, -5.876, 16.461], [-3.245, -2.924, 16.507], [3.246, 0.022, 16.466], [-3.233, 0.022, 16.517], [-0.004, -4.4, 16.572], [0.008, -1.454, 16.567], [6.479, 1.501, 16.572], [0.008, 1.503, 16.567], [-1.961, -4.402, 16.546], [-1.961, -1.45, 16.547], [4.522, 1.502, 16.545], [-1.96, 1.502, 16.545], [-4.517, -4.402, 16.545], [-4.516, -1.45, 16.547], [1.965, 1.502, 16.544], [-4.516, 1.502, 16.545], [0.002, -5.878, 17.827], [0.002, -2.926, 17.828], [6.484, 0.025, 17.826], [0.003, 0.026, 17.825], [3.244, -5.876, 12.02], [3.244, -2.927, 12.021], [9.726, 0.028, 12.016], [3.244, 0.025, 12.017], [0.001, -5.879, 13.382], [0.002, -2.928, 13.377], [6.485, 0.024, 13.378], [0.005, 0.024, 13.379], [3.243, -4.395, 13.24], [3.246, -1.46, 13.22], [9.724, 1.519, 13.213], [3.244, 1.504, 13.196], [1.26, -4.402, 13.295], [1.261, -1.45, 13.294], [7.742, 1.502, 13.293], [1.261, 1.502, 13.292], [-1.255, -4.402, 13.293], [-1.254, -1.45, 13.295], [5.226, 1.502, 13.292], [-1.254, 1.503, 13.293], [3.243, -5.879, 14.57], [3.244, -2.925, 14.569], [9.726, 0.025, 14.567], [3.244, 0.027, 14.567], [6.485, -5.877, 8.764], [6.485, -2.925, 8.763], [12.967, 0.027, 8.763], [6.485, 0.027, 8.763], [3.244, -5.877, 9.856], [3.243, -2.926, 9.856], [9.725, 0.027, 9.852], [3.244, 0.026, 9.853], [6.484, -4.401, 10.152], [6.484, -1.449, 10.151], [12.966, 1.502, 10.152], [6.484, 1.503, 10.152], [4.532, -4.401, 10.017], [4.532, -1.449, 10.016], [11.014, 1.503, 10.017], [4.532, 1.503, 10.016], [1.956, -4.401, 10.017], [1.956, -1.449, 10.017], [8.438, 1.503, 10.016], [1.956, 1.503, 10.016], [6.485, -5.877, 11.319], [6.485, -2.925, 11.318], [12.967, 0.027, 11.318], [6.485, 0.027, 11.318], [-11.656, -3.032, 29.53], [-15.4, -0.27, 29.507], [-12.71, -0.565, 29.38], [-13.227, -5.253, 29.409], [-17.016, -2.573, 29.513], [-14.284, -2.782, 29.535], [-14.799, -7.452, 29.634], [-18.646, -4.766, 29.531], [-15.93, -5.078, 29.584], [-16.489, -9.581, 29.575], [-20.25, -6.951, 29.522], [-17.619, -7.218, 29.629], [-12.946, -2.741, 31.918], [-10.251, -2.99, 31.91], [-14.056, -0.281, 31.839], [-14.55, -4.944, 31.9], [-11.834, -5.202, 31.847], [-15.642, -2.492, 31.914], [-16.188, -7.176, 31.965], [-13.465, -7.404, 31.956], [-17.249, -4.715, 31.928], [-17.827, -9.4, 31.904], [-15.125, -9.629, 31.929], [-18.908, -6.935, 31.959], [-14.255, -2.324, 34.263], [-11.554, -2.57, 34.263], [-8.853, -2.816, 34.263], [-15.875, -4.538, 34.263], [-13.174, -4.784, 34.263], [-10.474, -5.03, 34.263], [-17.496, -6.752, 34.263], [-14.795, -6.998, 34.263], [-12.094, -7.244, 34.263], [-19.116, -8.966, 34.263], [-16.415, -9.212, 34.263], [-13.715, -9.458, 34.263], [-11.734, -4.128, 36.53], [-15.515, -1.422, 36.53], [-12.814, -1.668, 36.53], [-13.354, -6.342, 36.53], [-17.136, -3.636, 36.53], [-14.435, -3.882, 36.53], [-14.975, -8.556, 36.53], [-18.756, -5.85, 36.53], [-16.055, -6.096, 36.53], [-16.595, -10.77, 36.53], [-20.376, -8.064, 36.53], [-17.676, -8.31, 36.53]]}, "notes_on_the_results": {"warnings": ["The energies of rutile's (110) slabs swing between odd and even numbers of layers. The work to part is 0.65 J/m² on six layers and 0.73 on seven, and thicker slabs weren't tried under this film."], "why_null": "work_to_part_before_sides_relax_J_per_m2, work_to_part_by_PET_MAD_J_per_m2 and given_back_as_sides_relax_J_per_m2 weren't calculated for the slabs that give the work to part. Values of electron_barrier_with_HSE06_edges_eV and barrier_range_over_the_middle_atoms_eV that aren't known to be sound are left out."}, "run_times": ["search of a film's placings with PET-MAD (120 atoms): 156 s on 16 vCPUs (AMD EPYC).", "r²SCAN+rVV10 relaxation of a slab, 5 runs (48 to 120 atoms): 73 to 412 s each on 16 vCPUs (AMD EPYC, Intel Xeon).", "r²SCAN+rVV10 relaxation of a joined cell, 2 runs (192 to 216 atoms): 690 to 763 s each on 32 vCPUs (Intel Xeon).", "r²SCAN+rVV10 relaxation of a bare slab, 2 runs (144 atoms): 173 to 195 s each on 16 vCPUs (AMD EPYC, Intel Xeon).", "r²SCAN+rVV10 relaxation of a bare film in the DFT code, 4 runs (48 atoms): 186 to 299 s each on 16 vCPUs (AMD EPYC, Intel Xeon).", "r²SCAN+rVV10 relaxation of a bare slab, 2 runs (168 atoms): 249 to 847 s each on 32 vCPUs (Intel Xeon)."]}